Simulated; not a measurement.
{"formula": "Fe2Ge3O8", "space_group": "C2/m", "property": "lattice thermal conductivity", "of": {"temperature_K": 600}, "method": {"name": "the phonons' Boltzmann equation with three-phonon, four-phonon and isotope scattering but none by spins, and wave-like tunnelling between branches, on forces from r²SCAN+U", "program": "The DFT code, phono3py 4.13 and FourPhonon 1.3, with our own scripts for the force constants", "known_error": "In our test of r²SCAN near 300 K on 44 crystals that are bonded in three dimensions, it lay typically 13% above single crystals' measured values and 50% above polycrystals', and one in ten was off by a factor of 2. None of those was a metal or a magnet, or held hydrogen."}, "notes": ["The crystal is taken as perfectly ordered, and any mixing of its elements on one kind of site, as in a solid solution, would usually lower the conductivity, and greatly if their masses differ widely.", "The conductivity is a mean over directions, for the perfect lattice as it is at 0 K, whether or not that survives to this temperature.", "The force constants were fitted to the forces in 54 randomly displaced supercells, with Born charges found by perturbation theory with PBEsol+U, on the crystal as relaxed in that, with a U of 3.5 eV on Fe.", "The forces are those of the antiferromagnetic state that was calculated, at 0 K. Heat that the spins carry is left out, and so is their scattering of phonons. That scattering would lower the lattice's part, above all where the spins are disordered. In our test at 300 K, MnF₂, MnO and MnTe, and NiO and Fe₂O₃ with a U, came out at 0.7 to 1.4 times their measured conductivities, but Cr₂O₃ at 3.4 times.", "The strongest bonds set the cubic forces' share, which says little of a loosely held atom.", "The carriers' medians are weighted by the heat that each mode carries, and that of the free path needn't be the product of the other two. These medians follow whichever modes still carry the heat, so more scattering can raise them.", "Branches are counted from the lowest at each wavevector.", "The phonons' mesh has 630 wavevectors, and a listed mode's share of the heat is that of all its equivalent wavevectors together. The modes nearest Γ also stand for the longer waves that the mesh misses, so their shares, and those of the lowest frequencies, depend on the mesh.", "Tunnelling between branches is in the conductivity, and is left out of the shares of the heat and of the medians.", "An element's sites are numbered in the order in which the structure lists them.", "The heat capacity and the diffusivity too are the vibrations' alone.", "Wavevectors q are in the reciprocal axes of the conventional cell.", "The remaining notes are on the crystal's structure and ground state.", "In our tests on oxides, the gap in r²SCAN with a U missed measured ones by 0.5 eV on average, and was about as often too wide as too narrow.", "r²SCAN+U can choose the wrong magnetic order, or give one to a crystal that really has none."], "caution": "Some of these results are doubtful; see the notes after them.", "structure": {"cell": {"a": 10.103, "b": 5.729, "c": 4.903, "beta": 103.5}, "sites": [["Fe", "4i", 0.2861, 0, 0.8776], ["Ge", "2a", 0, 0, 0], ["Ge", "4h", 0, 0.2583, 0.5], ["O", "4i", 0.099, 0, 0.3753], ["O", "4i", 0.3962, 0, 0.593], ["O", "8j", 0.1102, 0.2247, 0.8705]], "relaxed_in": "r²SCAN+U (U = 2.5 eV on Fe)", "starting_structure": "a calculated one from the Alexandria database"}, "values": {"conductivity_W_per_m_K": 6.6, "conductivity_by_axis_W_per_m_K": {"a": 5.7, "b": 6.4, "c": 8.1}, "principal_conductivities_W_per_m_K": [5.3, 6.4, 8.1], "isotopically_pure_conductivity_W_per_m_K": 6.6, "conductivity_in_100_nm_grains_W_per_m_K": 4.7, "conductivity_by_axis_within_one_100_nm_grain_W_per_m_K": {"a": 3.7, "b": 5.1, "c": 5.7}, "frequency_below_which_heat_is_carried_in_100_nm_grains_cm-1": {"50%": 88, "90%": 287}, "percent_of_heat_by_the_lowest_three_branches_in_100_nm_grains": 75, "lattice_thermal_diffusivity_mm2_per_s": 1.9, "isochoric_heat_capacity_MJ_per_m3_K": 3.57, "heat_carriers": {"median_free_path_nm": 33, "median_speed_km_per_s": 3.9, "median_lifetime_ps": 6.9, "percent_of_heat_capacity_that_carries_half_the_heat": 0.54}, "frequency_below_which_heat_is_carried_cm-1": {"50%": 71, "90%": 211}, "percent_of_heat_by_frequency_cm-1": {"0 to 50": 27, "50 to 100": 44, "100 to 150": 13, "150 to 200": 5, "200 to 250": 3, "250 to 300": 2, "300 to 350": 1, "350 to 400": 1, "over 400": 4}, "percent_of_heat_by_branch": {"1": 25, "2": 31, "3": 28, "4": 2, "5": 1, "6": 2, "7 to 39": 13}, "modes_that_carry_the_most_heat": [{"branch": 3, "at": "q = (0, 0, 1/9)", "equivalent_wavevectors": 2, "frequency_cm-1": 58, "speed_km_per_s": 7.6, "lifetime_ps": 25, "percent_of_heat": 4.2}, {"branch": 3, "at": "q = (1/5, 0, 0)", "equivalent_wavevectors": 2, "frequency_cm-1": 46, "speed_km_per_s": 6.7, "lifetime_ps": 31, "percent_of_heat": 3.4}, {"branch": 1, "at": "q = (0, 0, 1/9)", "equivalent_wavevectors": 2, "frequency_cm-1": 21, "speed_km_per_s": 3.8, "lifetime_ps": 61, "percent_of_heat": 2.5}, {"branch": 3, "at": "q = (1/5, 0, −1/9)", "equivalent_wavevectors": 2, "frequency_cm-1": 66, "speed_km_per_s": 7.5, "lifetime_ps": 16, "percent_of_heat": 2.4}, {"branch": 3, "at": "q = (0, 1/7, 0)", "equivalent_wavevectors": 2, "frequency_cm-1": 64, "speed_km_per_s": 7.3, "lifetime_ps": 13, "percent_of_heat": 2.3}, {"branch": 2, "at": "q = (1/5, 1/7, 0)", "equivalent_wavevectors": 4, "frequency_cm-1": 44, "speed_km_per_s": 4.6, "lifetime_ps": 20, "percent_of_heat": 2.2}, {"branch": 2, "at": "q = (1/5, 0, −1/9)", "equivalent_wavevectors": 2, "frequency_cm-1": 34, "speed_km_per_s": 4.7, "lifetime_ps": 35, "percent_of_heat": 2.1}, {"branch": 3, "at": "q = (1/5, 1/7, −1/9)", "equivalent_wavevectors": 4, "frequency_cm-1": 88, "speed_km_per_s": 7.1, "lifetime_ps": 8.4, "percent_of_heat": 2.1}], "heat_capacity_weighted_anharmonic_linewidth_percent_of_frequency": 3.5, "cubic_forces_at_classical_thermal_displacements_percent_of_harmonic": 18, "four_phonon_percent_of_heat_carrying_phonons_scattering": 9, "tunnelling_percent_of_conductivity": 10}, "ground_state": {"method": "r²SCAN+U", "program": "dft", "energy_above_hull_meV_per_atom": 36, "magnetic_order": "antiferromagnetic"}, "notes_on_the_results": {"notes": ["Those differ slightly, which adds to the error of any difference between the runs, and can by itself fail a check.", "The direction of the lowest principal value lies 7° from the normal to b and c.", "The conductivity would be 9% higher without four-phonon scattering, and unchanged in the relaxation-time approximation.", "Our own correction for the longest sound waves, which phono3py's mesh samples poorly, gives 14% of the conductivity.", "The grains' walls are taken to scatter every phonon. The conductivity in grains includes 0.67 W/(m K) of tunnelling, which was calculated again with the walls' scattering added to the modes' widths. The values by axis within one grain include tunnelling.", "Tunnelling isn't calculated again for the mean values without four-phonon scattering and with one isotope of each element, but is held at 0.67 W/(m K).", "By the fitted force constants, the lowest optical mode at Γ is 157 cm⁻¹, with 67% of its kinetic energy on Ge (67% on Ge2) and 24% on Fe; and the lowest mode of the waves that double the cell, at the zone-boundary point q = (1, 0, 0), is 53 cm⁻¹, moving the atoms mostly along c, with 51% of its kinetic energy on Ge (35% on Ge2 and 17% on Ge1), 25% on O (11% on O3) and 23% on Fe. A mode can be low because its atoms are heavy, so these shares needn't show which atom is held most loosely.", "A separate calculation of its harmonic spectrum, by frozen waves, found no imaginary mode at its own wavevectors."]}, "run_times": {"this_property": ["Drawing of randomly displaced supercells: 3 s on 4 vCPUs (AMD EPYC).", "r²SCAN+U single point, 56 runs (spin-polarised): from 69 s (78 atoms, 2×2×2 k-mesh) to 18 min (130 atoms, 6 k-points) on 16 vCPUs, summing to 3.9 h.", "r²SCAN+U single point, with its SCF unconverged (130 atoms, 6 k-points, spin-polarised): 35 min on 16 vCPUs (AMD EPYC).", "r²SCAN+U single point (130 atoms, 6 k-points, spin-polarised): 38 min on 32 vCPUs (Intel Xeon).", "r²SCAN+U single point (130 atoms, 2×2×2 k-mesh, spin-polarised): 32 min on 16 vCPUs (AMD EPYC).", "PBEsol+U single point, 2 runs (26 atoms, 32 k-points, spin-polarised): 16 to 20 s each on 4 vCPUs (AMD EPYC).", "PBEsol+U single point (26 atoms, 147 k-points, spin-polarised): 15 s on 16 vCPUs (AMD EPYC).", "PBEsol+U search for the lowest filling of the orbitals (26 atoms, 15 k-points, spin-polarised, light settings): 50 s on 4 vCPUs (AMD EPYC).", "PBEsol+U relaxation (26 atoms, 32 k-points, spin-polarised, 6 steps): 15 s on 16 vCPUs (AMD EPYC).", "PBEsol+U single point with band energies, 3 runs (26 atoms, 147 k-points, spin-polarised): from 21 s (bands at 15 k-points) to 35 s (bands at 87 k-points) on 16 vCPUs, summing to 85 s.", "PBEsol+U DFPT permittivity and Born charges with their ground state (26 atoms, 64 k-points, 128-point k-mesh for the field's response in a reduced basis, spin-polarised): 9.6 min on 16 vCPUs (AMD EPYC).", "phono3py and FourPhonon, phonon Boltzmann transport with three-phonon scattering and randomly sampled four-phonon processes, after a fit of force constants to given forces (13 atoms, 630 three-phonon q-points): 5.0 min on 16 vCPUs (AMD EPYC).", "Together these used 105 vCPU-hours."]}}